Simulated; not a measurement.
{"formula": "Ti3Mn4Al", "space_group": "P4/mmm", "property": "plasma frequency and Fermi velocity", "method": {"name": "r²SCAN", "program": "The DFT code and BoltzTraP2 26.3.1", "known_error": "In our tests on 28 metals, its plasma frequencies missed the measured ones by 13% in the median and were mostly too high, most of all in the magnets Fe and FeSn, at 1.7 and 2.6 times the measured."}, "notes": ["BoltzTraP2 interpolated the bands from 600 irreducible k-points. The sums over the Fermi surface are at 300 K, without spin–orbit coupling. The plasma frequency is Drude's, unscreened. All electrons are taken to have one mean free path λ, which isn't calculated. Correlations that make electrons heavier are left out.", "These are the figures of the magnetic order that is given, and can change much with that order.", "The remaining notes are on the crystal's structure and ground state.", "r²SCAN can give a metal moments that are too large, or that the real one lacks, and can choose the wrong order.", "r²SCAN's large moments on Mn made several metals' volumes over 5% too large in our tests."], "caution": "The crystal's structure or ground state is in some doubt; see the notes after the results.", "values": {"plasma_frequency_eV": 3.75, "rms_fermi_velocity_1e5_m_per_s": 3.04, "resistivity_times_mean_free_path_1e-16_ohm_m2": 11.6, "lowest_plasma_frequency_eV": 0.8, "highest_plasma_frequency_eV": 4.56, "resistivity_times_mean_free_path_along_best_axis_1e-16_ohm_m2": 7.95, "resistivity_times_mean_free_path_along_worst_axis_1e-16_ohm_m2": 160}, "structure": {"cell": {"a": 3.124, "c": 11.853}, "sites": [["Ti", "1a", 0, 0, 0], ["Ti", "2g", 0, 0, 0.2546], ["Mn", "2h", 0.5, 0.5, 0.1285], ["Mn", "2h", 0.5, 0.5, 0.3753], ["Al", "1b", 0, 0, 0.5]], "relaxed_in": "r²SCAN", "starting_structure": "a calculated one from the Alexandria database"}, "ground_state": {"method": "r²SCAN", "program": "dft", "energy_above_hull_meV_per_atom": 51, "magnetic_order": "antiferromagnetic", "kind_of_order_is_decided_in_this_method": false}, "notes_on_the_results": {"notes": ["The plasma frequency is 4.56 eV in the ab plane and 0.80 along c, with a root mean square of 3.75. On their own k-mesh, these sums have 0.84 states per eV and atom at the Fermi level.", "The resistivity times λ is 7.95 × 10⁻¹⁶ Ω m² in the ab plane and 160 along c, with a harmonic mean of 11.6.", "The remaining notes are on the crystal's structure and ground state.", "The magnetic order is undecided, since the lowest states are too close to rank with confidence."]}, "run_times": {"this_property": ["r²SCAN single point with band energies, 8 runs (16 atoms, 512 k-points, spin-polarised): from 31 s (bands at 55 k-points) to 77 s (bands at 320 k-points) on 16 vCPUs (AMD EPYC), summing to 7.1 min.", "BoltzTraP2, band interpolation and Boltzmann transport, 4 runs (16 atoms, 30 bands): from 7 s (55 irreducible k-points) to 12 s (600 irreducible k-points) on 4 vCPUs (AMD EPYC), summing to 35 s.", "Together these used 1.9 vCPU-hours."]}}